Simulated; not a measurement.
{"formula": "CsRb2GdF6", "space_group": "C2/m", "property": "effective masses", "method": {"name": "r²SCAN without spin–orbit coupling or phonons, as the bare bands' conductivity masses, averaged over each edge's carriers at 300 K", "program": "The DFT code and BoltzTraP2 26.3.1", "known_error": "We have no test on magnets or on bands as narrow as its holes', whose masses depend strongly on the functional, and whose real carriers often hop as small polarons."}, "notes": ["A carrier's mass is the harmonic mean over directions.", "The distance to the next band is the least at one k-point, among the states within 0.1 eV of the edge.", "A density-of-states mass is that of one band with both spins which would hold as many carriers.", "Spin–orbit coupling on its heavy atoms can change the masses markedly.", "The moments are held in their order, which a real crystal may have lost at 300 K. Another order, even of nearly the same energy, can halve or double a heavy mass.", "Coordinates of k are in the reciprocal axes of the conventional cell.", "The remaining notes are on the crystal's structure and ground state.", "The gap of a halide in r²SCAN is typically 25 to 35% too narrow, by our tests.", "r²SCAN can choose the wrong magnetic order, or give one to a crystal that really has none."], "caution": "The crystal's structure or ground state is in some doubt; see the notes after the results.", "structure": {"cell": {"a": 11.615, "b": 6.81, "c": 6.912, "beta": 123.04}, "sites": [["Cs", "2a", 0, 0, 0], ["Rb", "4i", 0.2452, 0, 0.7179], ["Gd", "2d", 0, 0.5, 0.5], ["F", "4i", 0.2993, 0, 0.1618], ["F", "8j", 0.081, 0.2732, 0.3735]], "relaxed_in": "r²SCAN", "starting_structure": "a calculated one from the Alexandria database"}, "values": {"electron_mass_mₑ": 0.55, "electron_masses_by_direction_mₑ": {"at 15° from a": 0.52, "along b": 0.53, "at 15° from the normal to the ab plane": 0.6}, "electron_density_of_states_mass_mₑ": 0.37, "effective_density_of_conduction_states_at_300_K_per_cm3": 5.6e+18, "conduction_bottom_at": "Γ", "distance_to_the_next_conduction_band_of_its_spin_eV": 0.31, "distance_to_the_conduction_bottom_of_the_other_spin_eV": 0.05, "hole_mass_mₑ": 20, "hole_masses_by_direction_mₑ": {"at 8° from the normal to the bc plane": 13, "at 8° from c": 26, "along b": 28}, "hole_density_of_states_mass_mₑ": 17, "effective_density_of_valence_states_at_300_K_per_cm3": 1.8e+21, "valence_top_at": "zone-boundary point k = (0.5, 0.5, −0.5)", "distance_to_the_next_valence_band_of_its_spin_eV": 0.01, "distance_to_the_valence_top_of_the_other_spin_eV": 0.76}, "ground_state": {"method": "r²SCAN", "program": "dft", "energy_above_hull_meV_per_atom": 38, "magnetic_order": "ferromagnetic", "kind_of_order_is_decided_in_this_method": false}, "notes_on_the_results": {"notes": ["The valence band comes within 0.02 eV of its top at Γ too.", "The remaining notes are on the crystal's structure and ground state.", "The magnetic order is undecided, since the lowest states are too close to rank with confidence."]}, "run_times": {"this_property": ["r²SCAN single point with band energies, 5 runs (10 atoms, 192 k-points, spin-polarised): from 22 s to 55 s (both of those: bands at 320 k-points) on 16 vCPUs (Intel Xeon), summing to 3.1 min.", "BoltzTraP2, band interpolation and Boltzmann transport (10 atoms, 9 bands, 480 irreducible k-points): 8 s on 4 vCPUs (Intel Xeon).", "Together these used 51 vCPU-minutes."]}}